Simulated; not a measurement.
{"fragment": "I", "formula": "I", "covered_by": "N(CH3)2*, 5 in the cell, or 3.7 a nm²", "face": "C54-TiSi₂(111)", "about": "Part of a network of reactions for the thermal atomic layer deposition of TiSi2 on itself. The slab was cut from the crystal at rev-vdW-DF2's lattice (a = 4.805, b = 8.267, c = 8.541 Å), and is 6.9 Å thick, with its lowest 42% of atoms held and Si outermost. In rev-vdW-DF2 it had the lowest surface energy of 26 endings of 9 low-index faces that aren't polar, each in its smallest cell, at chemical potentials midway between those of the film's equilibria with its two neighbouring solids. In rev-vdW-DF2's tests of this slab with Cl, CO and an adatom, a finer k-mesh than the energies' moved an energy of adsorption by up to 0.01 eV (1.1%), a wider cell (where the site was the same) by 0.006 eV (0.5%), and more held layers by 0.04 eV (3.5%), where the percentages are of those energies' mean size. The film is taken to be this form of the crystal, though it may grow in another, or be amorphous.", "method": "Plane-wave PAW DFT in our DFT code. rev-vdW-DF2 made the structures and vibrations, from starts that learned potentials proposed, and r²SCAN+rVV10, optB88-vdW and RPBE are single points on those structures. optB88-vdW is close kin to rev-vdW-DF2, so their agreement shows little. RPBE has no dispersion, so it binds large fragments too weakly, to the slab and to each other. A star marks what is adsorbed. Energies are electronic, with no zero-point energy unless they say so. PET-MAD ran with D3 dispersion. The slab is Ti24Si48, with its lowest 30 atoms held, in a cell of 1.36 nm² by 25 Å, with a dipole correction. Its k-mesh is 2×2 shifted for structures and 3×3 for energies, which are extrapolated from a Gaussian smearing of 0.2 eV. Each energy had a search for lower electronic states. rev-vdW-DF2's also tested for a magnet, and the other methods have spin only where it found one. In a bond or a structure the slab's atoms are marked (s) and the layer's (l), and z is from the slab's highest atom under the layer alone. Atoms count as bonded within 1.22 times the sum of their covalent radii plus 0.1 Å, and hollows of different stacking aren't told apart. Wavenumbers are with the slab held still, so by the reduced mass the stretch of a bond to one of its atoms is too low, by up to about half where that atom is much the lighter. The layer is held still too, so the stretch of a heavy atom's bond to one of its light atoms can be several times too low. The layer's copies are spectators, and whatever the equation names is added to them. Every structure has that same count, which stay whole on the slab but are arranged anew, and its energy is taken against the layer alone, as its own search arranged it, which needn't be the lowest way. What is added can squeeze the spectators into the rest of a small cell, which can cost more than on a wide face at this coverage. Only a metal atom that is added, bare or in a complex, may bond to spectators, and not if one of its ligands is their like. Any other bond to one counts as another species, and so as another step. Whether such a layer would form, or last at a process's temperature, isn't tested here.", "the_layer_alone_in_rev-vdW-DF2": {"copies_by_their_bonds": {"N to 1 Si and 1 Ti": 3, "N to 1 Si": 2}}, "known_errors": ["Against 9 binding energies of H, O and small molecules on Ru, Rh and Ir, derived from measurements, the mean absolute error was 0.33 eV (29% of the mean size) in rev-vdW-DF2, 0.49 (43%) in r²SCAN+rVV10, 0.33 (29%) in optB88-vdW and 0.29 (25%) in RPBE. In rev-vdW-DF2, all of them were too strong. RPBE's error is mostly that of NH₃ and two alkanes, which it binds too weakly or not at all. In rev-vdW-DF2, 7 differences between them of over 0.2 eV (0.61 on average) were 25% off, and 100% had the right sign. So rev-vdW-DF2 missed our pass mark (0.2 eV and 25%, with differences under 50% off and 85% right in sign). Trends between faces are barely tested. No measured case had a halogen, a precursor or a large ligand, or was on Mo or a compound.", "That check is of clean faces. Among spectators only two values were checked, water's binding among O on Ru and CO's barrier to burning among O on Rh (with 0.44 of a layer, against the measured 0.5), and the mean absolute error was 0.18 eV (20% of the mean size) in rev-vdW-DF2, 0.33 (37%) in r²SCAN+rVV10, 0.18 (21%) in optB88-vdW and 0.27 (30%) in RPBE. These are too few for a pass.", "A lower arrangement may exist. A fragment that is no step's reactant has seldom had such a start.", "Of 161 random states and tops on covered faces, a search twice as long from another seed found one lower by over 0.1 eV for 29 (18%), by 1.12 eV at most, and only a higher one for 25. It found one for 1 of the 2 that had none.", "In 14 random cases with no spin in the narrower cells, VASP's r²SCAN+rVV10 gave the saddles' heights over their two ends within 0.008 eV of this program's on average (1.0% of their mean size), and 0.04 eV at worst."], "search": "The learned potential PET-MAD relaxed 68 starts, and then 32 changes to the lowest. Some were set aside, as one of the slab's atoms left its site (1 start). Another learned potential relaxed the lowest again. DFT relaxed 5 of the proposed structures.", "reaction": "I(g) → I*", "its_energy_eV": {"covered": {"rev-vdW-DF2": -2.32, "r²SCAN+rVV10": -2.33, "optB88-vdW": -2.34, "RPBE": -1.42, "range": "0.92 eV, 44% of their mean size (0.02 eV without RPBE)", "signs": "agree"}, "clean": {"rev-vdW-DF2": -2.46, "r²SCAN+rVV10": -2.45, "optB88-vdW": -2.44, "RPBE": -1.97}}, "rise_from_the_clean_face_eV": {"rev-vdW-DF2": 0.14, "r²SCAN+rVV10": 0.13, "optB88-vdW": 0.1, "RPBE": 0.55, "range": "0.45 eV, 196% of their mean size (0.04 eV without RPBE)", "signs": "agree"}, "in_rev-vdW-DF2": {"bonded": "I to 1 Si and 1 Ti", "bonded_on_the_clean_face": "I to 1 Si and 1 Ti", "bonds_to_the_slab_Å": {"I1–Si(s)": [2.91], "I1–Ti(s)": [3.01]}, "bader_charge_e": -0.48, "work_function_eV": {"the_layer_alone": 3.29, "with_it": 3.61}, "wavenumbers_cm-1": "46 63 88", "to_the_nearest_spectators_Å": ["I1–H(l) 3.03", "I1–H(l) 3.13", "I1–H(l) 3.23"], "structure_Å": "I1 0.00 0.00 1.81; Ti(s) -0.60 -0.30 -1.13; Si(s) 0.66 1.92 -0.28; H(l) -2.43 -1.14 3.21; H(l) 3.00 0.44 1.03; H(l) -2.86 1.41 1.29"}, "run_times": ["a search for a fragment's layers with the learned potential PET-MAD (180 atoms): 5,243 s on 16 vCPUs (AMD EPYC).", "anneals by molecular dynamics, and relaxations with a learned potential, and not DFT (117 atoms): 127 s on one shared H100.", "relaxations with a learned potential, and not DFT, 2 runs (117 to 118 atoms): 2 s each on one shared H100.", "rev-vdW-DF2 relaxation of a slab in our DFT code, 10 runs (117 to 118 atoms): 94 to 438 s each on 16 vCPUs (AMD EPYC, Intel Xeon).", "rev-vdW-DF2 single point on a slab in our DFT code, with a search for lower electronic states, 4 runs (117 to 118 atoms): 78 to 991 s each on 16 vCPUs (AMD EPYC, Intel Xeon).", "a search for a fragment's poses with the learned potential PET-MAD (73 atoms): 82 s on 16 vCPUs (AMD EPYC).", "a search for a fragment's poses among spectators with the learned potential PET-MAD (118 atoms): 647 s on 16 vCPUs (Intel Xeon).", "r²SCAN+rVV10 single point on a slab in our DFT code, with a search for lower electronic states, 2 runs (117 to 118 atoms): 136 to 179 s each on 16 vCPUs (AMD EPYC).", "optB88-vdW single point on a slab in our DFT code, with a search for lower electronic states, 2 runs (117 to 118 atoms): 63 to 163 s each on 16 vCPUs (AMD EPYC, Intel Xeon).", "RPBE single point on a slab in our DFT code, with a search for lower electronic states, 2 runs (117 to 118 atoms): 31 to 45 s each on 16 vCPUs (AMD EPYC).", "rev-vdW-DF2 force constants of an adsorbate by finite differences in our DFT code (118 atoms): 92 s on 16 vCPUs (AMD EPYC)."]}